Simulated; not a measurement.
{"formula": "PbInSbBr6", "space_group": "P-31c", "property": "orbital make-up of the electronic states", "method": {"name": "r²SCAN+rVV10, with Löwdin's projections of the states", "program": "our DFT code", "known_error": "In our tests on 61 crystals, our DFT code and VASP agreed within 0.05 eV on a centre and 1 point on a share nine times in ten, but another choice of orbitals often changes a share by 10 to 60% of itself, and typically moves a centre by 0.1 eV, or by 0.3 for an early metal's d and 0.7 for a metal's p."}, "notes": ["Our DFT code projects the states on free atoms' orbitals, made orthogonal by Löwdin's method, and our own script averages over energy, so counts and shares are approximate.", "A shell's centre is the mean energy of the middle 80% of its filled states, over all its element's atoms, and its marks are the means around their 10% and 90% points. Its count includes its share of the bonds, so a formally empty shell has one too.", "Energies are from the valence-band top, and states are counted down to −17 eV. A shell may have gaps between its marks, so its centre is a mean and needn't be a level. Weight in a distant band can pull a mark far out, and the centre too.", "The shares of the highest filled and the lowest empty state are means over any states that are degenerate with them. Those within 0.3 eV can differ, since a flatter band nearby can outweigh that state.", "The rest of the states lies in shells that aren't named, such as most elements' outer s, or in no orbital, as between the atoms.", "These states are calculated without spin–orbit coupling, which would split Br 4p, In 5p, Pb 6p and Sb 5p.", "The remaining notes are on the crystal's structure and ground state.", "Without spin–orbit coupling, the gap in r²SCAN+rVV10 of a compound of Pb, Bi or Po can be far wider than the real one, as it is in PbTe and Bi₂Te₃.", "With spin–orbit coupling a gap in r²SCAN+rVV10 is usually too narrow, so it needn't be nearer the real one than the gap without."], "structure": {"cell": {"a": 7.47, "c": 13.626}, "sites": [["Pb", "2c", "1/3", "2/3", 0.25], ["In", "2b", 0, 0, 0], ["Sb", "2d", "2/3", "1/3", 0.25], ["Br", "12i", 0.0218, 0.3708, 0.6273]], "relaxed_in": "r²SCAN+rVV10", "starting_structure": "a calculated one from the Alexandria database"}, "values": {"filled_shells": {"Pb 6s": {"electrons_per_atom": 2.0, "centre_eV": -7.69, "lower_mark_eV": -8.9, "upper_mark_eV": -1.8}, "Pb 6p": {"electrons_per_atom": 1.4, "centre_eV": null, "lower_mark_eV": null, "upper_mark_eV": -2.9}, "In 5s": {"electrons_per_atom": 1.9, "centre_eV": -2.87, "lower_mark_eV": -5.4, "upper_mark_eV": -0.7}, "In 5p": {"electrons_per_atom": 0.8, "centre_eV": null, "lower_mark_eV": null, "upper_mark_eV": -2.4}, "Sb 5s": {"electrons_per_atom": 2.0, "centre_eV": -8.62, "lower_mark_eV": -12.1, "upper_mark_eV": -1.4}, "Sb 5p": {"electrons_per_atom": 2.1, "centre_eV": null, "lower_mark_eV": null, "upper_mark_eV": -3.7}, "Br 4p": {"electrons_per_atom": 5.3, "centre_eV": -3.04, "lower_mark_eV": -4.9, "upper_mark_eV": -1.8}}, "shares_within_0.3_eV_of_the_valence_band_top_percent": {"Br 4p": 52, "In 5s": 34, "Sb 5s": 7, "Pb 6s": 2, "Sb 5p": 2, "Pb 6p": 1, "In 5p": 1, "the rest": 2}, "shares_within_0.3_eV_of_the_conduction_band_bottom_percent": {"Sb 5p": 42, "In 5p": 18, "Pb 6p": 16, "Br 4p": 14, "the rest": 10}, "shares_of_the_highest_filled_state_percent": {"Br 4p": 54, "In 5s": 35, "Sb 5s": 7, "Pb 6s": 2, "the rest": 1}, "shares_of_the_lowest_empty_state_percent": {"Sb 5p": 40, "In 5p": 21, "Pb 6p": 18, "Br 4p": 10, "the rest": 11}}, "ground_state": {"method": "r²SCAN+rVV10", "program": "our DFT code", "energy_above_hull_meV_per_atom": 130, "magnetic_order": "none"}, "notes_on_the_results": {"notes": ["Part of Pb 6p lies far down, among the s bands, which pull its lower mark down to −15.4 eV, and can pull its centre too, which comes out at −5.00 eV, so neither is given as a value.", "Part of In 5p lies far down, among the s bands, which pull its lower mark down to −15.4 eV, and can pull its centre too, which comes out at −5.59 eV, so neither is given as a value.", "Part of Sb 5p lies far down, among the s bands, which pull its lower mark down to −13.2 eV, and can pull its centre too, which comes out at −5.37 eV, so neither is given as a value."]}, "run_times": {"this_property": ["Our DFT code, r²SCAN+rVV10 single point with density of states (18 atoms, 48 k-points, 324-point k-mesh for the density of states): 38 s on 16 vCPUs (Intel Xeon)."]}}